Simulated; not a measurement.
{"formula": "K3BiP2S8", "space_group": "P2_12_12_1", "property": "electric field gradients and quadrupole couplings", "method": {"name": "r²SCAN+rVV10", "program": "dft", "known_error": "In our tests on 74 crystals, 83 quadrupole couplings of various elements lay typically 10% from the measured ones, and within 25% four times in five, though small ones can be far off."}, "notes": ["The gradients are for atoms at rest. Vzz is the tensor's principal value of largest size. A coupling is the size of eQVzz/h, for the isotope's tabulated quadrupole moment Q (Stone, IAEA, INDC(NDS)-0833, 2021, and for Bi arXiv:2503.19488). A site's number counts its element's sites in the structure's order. The gradients are calculated with harder PAW data than usual, which can change the gradients at elements other than Bi by about a tenth.", "Spin–orbit coupling is left out, which can move the gradients at and beside Bi. In our tests it moved some heavy elements' by next to nothing, and Bi's in Bi₂Se₃ by over half.", "The remaining notes are on the crystal's structure and ground state.", "Without spin–orbit coupling, the gap in r²SCAN+rVV10 of a compound of Pb, Bi or Po can be far wider than the real one, as it is in PbTe and Bi₂Te₃.", "With spin–orbit coupling a gap in r²SCAN+rVV10 is usually too narrow, so it needn't be nearer the real one than the gap without."], "caution": "Some of these results are doubtful; see the notes after them.", "structure": {"cell": {"a": 6.757, "b": 8.987, "c": 23.757}, "sites": [["K", "4a", 0.0006, 0.0796, 0.2866], ["K", "4a", 0.0074, 0.5334, 0.8104], ["K", "4a", 0.0059, 0.2485, 0.0754], ["Bi", "4a", 0.0563, 0.3565, 0.5517], ["P", "4a", 0.0074, 0.1235, 0.845], ["P", "4a", 0.0284, 0.8463, 0.0934], ["S", "4a", 0.0091, 0.6523, 0.567], ["S", "4a", 0.0204, 0.9027, 0.1742], ["S", "4a", 0.0285, 0.894, 0.834], ["S", "4a", 0.0579, 0.6174, 0.0802], ["S", "4a", 0.2281, 0.4158, 0.445], ["S", "4a", 0.2373, 0.7051, 0.6911], ["S", "4a", 0.2382, 0.0615, 0.5512], ["S", "4a", 0.252, 0.2207, 0.815]], "relaxed_in": "r²SCAN+rVV10", "starting_structure": "a calculated one from the Materials Project"}, "values": {"sites": {"K1": {"Vzz_1e21_V_per_m2": -1.63, "asymmetry": 0.16, "isotope": "39K", "quadrupole_coupling_size_MHz": 2.38, "highest_NQR_line_MHz": 1.2}, "K2": {"Vzz_1e21_V_per_m2": 1.34, "asymmetry": 0.35, "isotope": "39K", "quadrupole_coupling_size_MHz": 1.95, "highest_NQR_line_MHz": 0.996}, "K3": {"Vzz_1e21_V_per_m2": 1.15, "asymmetry": 0.71, "isotope": "39K", "quadrupole_coupling_size_MHz": 1.67, "highest_NQR_line_MHz": 0.905}, "Bi": {"Vzz_1e21_V_per_m2": -11.4, "asymmetry": 0.62, "Vzz_axis": "at 34° to its shortest bond (to S)", "isotope": "209Bi", "quadrupole_coupling_size_MHz": 117, "highest_NQR_line_MHz": 18.8}, "P1": {"Vzz_1e21_V_per_m2": 2.85, "asymmetry": 0.93}, "P2": {"Vzz_1e21_V_per_m2": -2.09, "asymmetry": 0.86}, "S1": {"Vzz_1e21_V_per_m2": 14.9, "asymmetry": 0.9, "isotope": "33S", "quadrupole_coupling_size_MHz": 25.1, "highest_NQR_line_MHz": 14.1}, "S2": {"Vzz_1e21_V_per_m2": 18.4, "asymmetry": 0.04, "isotope": "33S", "quadrupole_coupling_size_MHz": 30.8, "highest_NQR_line_MHz": 15.4}, "S3": {"Vzz_1e21_V_per_m2": 15.6, "asymmetry": 0.81, "isotope": "33S", "quadrupole_coupling_size_MHz": 26.2, "highest_NQR_line_MHz": 14.5}, "S4": {"Vzz_1e21_V_per_m2": -15.7, "asymmetry": 1.0, "isotope": "33S", "quadrupole_coupling_size_MHz": 26.3, "highest_NQR_line_MHz": 15.1}, "S5": {"Vzz_1e21_V_per_m2": 15.3, "asymmetry": 0.42, "isotope": "33S", "quadrupole_coupling_size_MHz": 25.7, "highest_NQR_line_MHz": 13.2}, "S6": {"Vzz_1e21_V_per_m2": 18.5, "asymmetry": 0.14, "isotope": "33S", "quadrupole_coupling_size_MHz": 31.1, "highest_NQR_line_MHz": 15.6}, "S7": {"Vzz_1e21_V_per_m2": 15.9, "asymmetry": 0.27, "isotope": "33S", "quadrupole_coupling_size_MHz": 26.7, "highest_NQR_line_MHz": 13.5}, "S8": {"Vzz_1e21_V_per_m2": 18.5, "asymmetry": 0.18, "isotope": "33S", "quadrupole_coupling_size_MHz": 31.0, "highest_NQR_line_MHz": 15.6}}}, "ground_state": {"method": "r²SCAN+rVV10", "program": "dft", "energy_above_hull_meV_per_atom": 0, "magnetic_order": "none"}, "notes_on_the_results": {"notes": ["By Löwdin's projections, Bi's p orbital along the axis of Vzz holds 0.74 electrons, and the two across it 0.70 each on average. These counts move charge from anions to cations, so they compare only between sites with like neighbours, and to about 0.03 electron. In our tests an imbalance of under 0.2 electron followed the gradient poorly.", "Where the asymmetry is near 1, Vzz's sign and axis say little.", "The remaining notes are on the crystal's structure and ground state.", "The ground state's band edges weren't searched for again with spin–orbit coupling, so its gap with that may be too wide."]}, "run_times": {"this_property": ["r²SCAN+rVV10 single point with electric field gradients (56 atoms, 40 k-points, 800 eV cutoff): 3.7 min on 16 vCPUs (AMD EPYC).", "r²SCAN+rVV10 single point (56 atoms, 40 k-points): 2.0 min on 16 vCPUs (AMD EPYC).", "Together these used 91 vCPU-minutes."]}}